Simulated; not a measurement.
{"step": "Si2H6* → SiH3SiH2* + H*", "covered_by": "Cl*, 10 in the cell, or 6.3 a nm²", "face": "PtSi(011)", "about": "Part of a network of reactions for the thermal atomic layer deposition of PtSi on itself. The slab was cut from the crystal at rev-vdW-DF2's lattice (a = 5.657, b = 3.626, c = 5.967 Å), and is 8.2 Å thick, with its lowest 50% of atoms held and Si outermost. In rev-vdW-DF2 it had the lowest surface energy of 37 endings of 9 low-index faces that aren't polar, each in its smallest cell, at chemical potentials midway between those of the film's equilibria with its two neighbouring solids. In rev-vdW-DF2's tests of this slab with Cl, CO and an adatom, a finer k-mesh than the energies' moved an energy of adsorption by up to 0.02 eV (1.4%), and more held layers by 0.11 eV (9.7%), where the percentages are of those energies' mean size.", "method": "Plane-wave PAW DFT in our DFT code. rev-vdW-DF2 made the structures and vibrations, from starts that learned potentials proposed, and r²SCAN+rVV10, optB88-vdW and RPBE are single points on those structures. optB88-vdW is close kin to rev-vdW-DF2, so their agreement shows little. RPBE has no dispersion, so it binds large fragments too weakly, to the slab and to each other. A star marks what is adsorbed. Energies are electronic, with no zero-point energy unless they say so. PET-MAD ran with D3 dispersion. The slab is Pt48Si48, with its lowest 48 atoms held, in a cell of 1.58 nm² by 27.5 Å, with a dipole correction. Its k-mesh is 2×2 shifted for structures and 2×2 shifted for energies, which are extrapolated from a Gaussian smearing of 0.2 eV. Each energy had a search for lower electronic states. rev-vdW-DF2's also tested for a magnet, and the other methods have spin only where it found one. In a bond or a structure the slab's atoms are marked (s) and the layer's (l), and z is from the slab's highest atom under the layer alone. Atoms count as bonded within 1.22 times the sum of their covalent radii plus 0.1 Å, and hollows of different stacking aren't told apart. Wavenumbers are with the slab held still, so by the reduced mass the stretch of a bond to one of its atoms is too low, by up to about half where that atom is much the lighter. The layer is held still too, so the stretch of a heavy atom's bond to one of its light atoms can be several times too low. The layer's copies are spectators, and whatever the equation names is added to them. Every structure has that same count, which stay whole on the slab but are arranged anew, and its energy is taken against the layer alone, as its own search arranged it, which needn't be the lowest way. What is added can squeeze the spectators into the rest of a small cell, which can cost more than on a wide face at this coverage. Only a metal atom that is added, bare or in a complex, may bond to spectators, and not if one of its ligands is their like. Any other bond to one counts as another species, and so as another step. Whether such a layer would form, or last at a process's temperature, isn't tested here. Each reactant and product is at its lowest found, in a cell of its own with the whole layer. But Si2H6* was sought by landing the free molecule, so a lower form may lie behind a barrier. A path may pass through such a form, and the values still count from the given one.", "the_layer_alone_in_rev-vdW-DF2": {"copies_by_their_bonds": {"Cl to 1 Si": 8, "Cl to 1 Pt and 1 Si": 2}}, "search": "The learned potential PET-MAD began 18 scans and 40 guesses with the bonds half made, tried tops in 112 further arrangements of the spectators, and refined the lowest. A further search put DFT's top on the clean face among the spectators. DFT tried only the lowest few paths, and a lower one may exist. Moves between sites, of the spectators too, are taken to be faster than the step.", "known_errors": ["Against 15 barriers of small molecules on Ru, Rh, Ir and NiAl, derived from measurements (three are those of functionals that match molecular beams, one of them RPBE), the mean absolute error was 0.41 eV (46% of the mean size) in rev-vdW-DF2, 0.50 (55%) in r²SCAN+rVV10, 0.35 (39%) in optB88-vdW and 0.16 (18%) in RPBE. On average rev-vdW-DF2 put the 7 from the gas 0.56 eV (77%) too low, the 5 splittings on the surface 0.29 eV (31%) too low and the 3 recombinations 0.28 eV (22%) too high. In rev-vdW-DF2, 29 differences between them of over 0.2 eV (0.87 on average) were 58% off, and 86% had the right sign. So rev-vdW-DF2 missed our pass mark (0.2 eV and 25%, with differences under 50% off and 85% right in sign). RPBE met it. Trends between faces are barely tested. No measured case had a halogen, a precursor or a large ligand, or was on Mo or a silicide.", "That check is of clean faces. Among spectators only two values were checked, water's binding among O on Ru and CO's barrier to burning among O on Rh (with 0.44 of a layer, against the measured 0.5), and the mean absolute error was 0.18 eV (20% of the mean size) in rev-vdW-DF2, 0.33 (37%) in r²SCAN+rVV10, 0.18 (21%) in optB88-vdW and 0.27 (30%) in RPBE. These are too few for a pass.", "A lower arrangement may exist. A fragment that is no step's reactant has seldom had such a start.", "Of 161 random states and tops on covered faces, a search twice as long from another seed found one lower by over 0.1 eV for 29 (18%), by 1.12 eV at most, and only a higher one for 25. It found one for 1 of the 2 that had none.", "In 14 random cases with no spin in the narrower cells, VASP's r²SCAN+rVV10 gave the saddles' heights over their two ends within 0.008 eV of this program's on average (1.0% of their mean size), and 0.04 eV at worst."], "outcome": "The top is a saddle that was converged on DFT's forces, with a negative curvature along its mode. DFT relaxations from its two sides gave the structures before and after it. Those could stop at 0.05 eV/Å, so either may be a shelf and no true minimum.", "top_above_the_reactants_eV": {"covered": {"rev-vdW-DF2": 0.49, "r²SCAN+rVV10": 0.52, "optB88-vdW": 0.58, "RPBE": 1.23, "range": "0.74 eV, 105% of their mean size (0.09 eV without RPBE)"}, "clean": {"rev-vdW-DF2": 0.25, "r²SCAN+rVV10": 0.18, "optB88-vdW": 0.33, "RPBE": 0.28}}, "top_above_the_free_molecule_eV": {"covered": {"rev-vdW-DF2": 0.22, "r²SCAN+rVV10": 0.24, "optB88-vdW": 0.19, "RPBE": 1.48, "range": "1.29 eV, 242% of their mean size (0.05 eV without RPBE)", "signs": "agree"}, "clean": {"rev-vdW-DF2": -0.1, "r²SCAN+rVV10": -0.19, "optB88-vdW": -0.11, "RPBE": 0.49}}, "top_above_the_products_eV": {"covered": {"rev-vdW-DF2": 0.34, "r²SCAN+rVV10": 0.46, "optB88-vdW": 0.19, "RPBE": 0.24, "range": "0.27 eV, 88% of their mean size (0.27 eV without RPBE)"}, "clean": {"rev-vdW-DF2": 1.65, "r²SCAN+rVV10": 1.9, "optB88-vdW": 1.67, "RPBE": 1.64}}, "reaction_energy_eV": {"covered": {"rev-vdW-DF2": 0.15, "r²SCAN+rVV10": 0.06, "optB88-vdW": 0.39, "RPBE": 0.99, "range": "0.93 eV, 234% of their mean size (0.33 eV without RPBE)", "signs": "agree"}, "clean": {"rev-vdW-DF2": -1.4, "r²SCAN+rVV10": -1.71, "optB88-vdW": -1.34, "RPBE": -1.36}}, "rise_of_the_top_from_the_clean_face_eV": {"rev-vdW-DF2": 0.32, "r²SCAN+rVV10": 0.42, "optB88-vdW": 0.3, "RPBE": 0.99, "range": "0.69 eV, 136% of their mean size (0.12 eV without RPBE)", "signs": "agree"}, "rates": {"about": "By transition-state theory, at kT/h over the highest in free energy of the top and the two sides, with no tunnelling, diffusion or count of equivalent paths. Where two fragments meet, a constant is per site, and is to be multiplied by both coverages. The adsorbate's atoms vibrate harmonically on a rigid slab, with imaginary modes and those under 50 cm⁻¹ raised to that, which understates the entropy of what is loosely bound. They leave out the layer's own vibrations and the entropy of its arrangements.", "°C": [200, 300, 400], "forward": {"rev-vdW-DF2_zero_point_change_to_the_top_eV": -0.03, "rev-vdW-DF2_prefactor_over_the_top_at_300_°C_per_s": "6.9e+10", "log10_rate_constant_per_s": {"rev-vdW-DF2": [6.0, 6.8, 7.4], "r²SCAN+rVV10": [5.6, 6.5, 7.2], "optB88-vdW": [5.0, 6.0, 6.7], "RPBE": [-2.0, 0.2, 1.8], "range": [8.0, 6.6, 5.6], "range_without_RPBE": [1.0, 0.8, 0.7]}}, "backward": {"rev-vdW-DF2_zero_point_change_to_the_top_eV": -0.03, "rev-vdW-DF2_prefactor_over_the_top_at_300_°C_per_s": "5.7e+12", "log10_rate_constant_per_s": {"rev-vdW-DF2": [9.4, 10.0, 10.4], "r²SCAN+rVV10": [8.1, 9.0, 9.6], "optB88-vdW": [11.0, 11.3, 11.6], "RPBE": [10.5, 10.9, 11.2], "range": [2.9, 2.3, 2.0], "range_without_RPBE": [2.9, 2.3, 2.0]}}, "from_the_gas": {"about": "Of an ideal gas that is trapped at every collision, and then either leaves or takes this step, on 15 sites a nm². It assumes a free way to where the path begins, which may be a ready hole in the layer, so the real chance may be orders of magnitude lower.", "collisions_per_site_and_s_at_10_Pa": [10000.0, 9300.0, 8600.0], "log10_chance_per_collision_if_the_way_in_is_free": {"rev-vdW-DF2": [-7.0, -6.5, -6.1], "r²SCAN+rVV10": [-7.2, -6.7, -6.2], "optB88-vdW": [-6.7, -6.2, -5.9], "RPBE": [-20.5, -17.6, -15.5], "range": [13.8, 11.4, 9.6], "range_without_RPBE": [0.5, 0.5, 0.3]}}}, "in_rev-vdW-DF2": {"apart": {"Si2H6*": "it lies clear of the slab", "H*": "H to 1 Pt", "SiH3SiH2*": "Si to 2 Pt; H to 1 Pt"}, "along_the_path": {"before": {"eV_against_the_top_on_the_structures_mesh": -0.49, "parting_Si1–H4_Å": 1.5, "bonded": "it lies clear of the slab"}, "top": {"eV_against_the_top_on_the_structures_mesh": 0.0, "parting_Si1–H4_Å": 1.92, "bonded": "Si to 1 Pt; H to 1 Pt"}, "after": {"eV_against_the_top_on_the_structures_mesh": -0.04, "parting_Si1–H4_Å": 2.29, "bonded": "Si to 1 Pt; H to 2 Pt"}}, "at_the_top": {"bonds_to_the_slab_Å": {"Si1–Pt(s)": [2.59], "H4–Pt(s)": [1.68]}, "own_bonds_Å": {"Si1–H2": 1.48, "Si1–H3": 1.49, "Si1–Si5": 2.37, "Si5–H6": 1.49, "Si5–H7": 1.49, "Si5–H8": 1.49}, "bader_charge_e": 0.33, "bader_charges_e": {"Si1": 1.56, "H2": -0.61, "H3": -0.64, "H4": -0.12, "Si5": 2.05, "H6": -0.64, "H7": -0.64, "H8": -0.64}, "work_function_eV": {"the_layer_alone": 5.53, "with_it": 5.32}, "wavenumbers_cm-1": "185i 75 107 147 156 237 302 413 435 498 511 572 668 710 842 904 917 926 1614 2149 2163 2165 2177 2211", "to_the_nearest_spectators_Å": ["Si1–Cl(l) 3.30", "H6–Cl(l) 3.38", "H3–Cl(l) 3.47"], "structure_Å": "Si1 0.00 0.00 1.73; H2 -1.12 0.78 2.32; H3 -0.31 -1.45 1.83; H4 1.07 0.04 0.14; Si5 1.95 0.69 2.90; H6 2.86 1.43 1.98; H7 1.50 1.59 4.00; H8 2.67 -0.47 3.49; Pt(s) -0.22 0.60 -0.77; Cl(l) 0.19 3.29 1.80; Cl(l) 5.52 3.47 1.59; Cl(l) -3.29 -3.22 1.61"}}, "notes": ["The two faces' tops are bound in unlike ways, so their difference includes a change of path.", "In RPBE the reactant lies above the free molecule at this structure, so barriers and rates from that state mean little there."], "notes_on_the_results": {"doubts": ["H*, with the layer, moves an atom of the slab by about 0.88 Å, so it doesn't simply lie on the face as that was cut."]}, "run_times": ["a search for a fragment's layers with the learned potential PET-MAD (120 atoms): 2,849 s on 16 vCPUs (AMD EPYC).", "anneals by molecular dynamics, and relaxations with a learned potential, and not DFT (106 atoms): 111 s on one shared H100.", "relaxations with a learned potential, and not DFT (106 atoms): 1 s on one shared H100.", "rev-vdW-DF2 relaxation of a slab in our DFT code, 5 runs (106 atoms): 118 to 273 s each on 16 vCPUs (AMD EPYC, Intel Xeon).", "rev-vdW-DF2 single point on a slab in our DFT code, with a search for lower electronic states, 4 runs (106 to 114 atoms): 56 to 606 s each on 16 vCPUs (AMD EPYC, Intel Xeon).", "a search for a fragment's poses with the learned potential PET-MAD (104 atoms): 205 s on 16 vCPUs (AMD EPYC).", "a search for a step's saddles with the learned potential PET-MAD, 3 runs (104 to 114 atoms): 1,267 to 1,869 s each on 16 vCPUs (AMD EPYC, Intel Xeon).", "a search for a fragment's poses among spectators with the learned potential PET-MAD (114 atoms): 685 s on 16 vCPUs (Intel Xeon).", "rev-vdW-DF2 search for a saddle and its ends in our DFT code, with the learned potential PET-MAD choosing the steps (114 atoms): 1,017 s on 16 vCPUs (AMD EPYC).", "r²SCAN+rVV10 single point on a slab in our DFT code, with a search for lower electronic states, 2 runs (106 to 114 atoms): 271 to 377 s each on 16 vCPUs (AMD EPYC, Intel Xeon).", "optB88-vdW single point on a slab in our DFT code, with a search for lower electronic states, 2 runs (106 to 114 atoms): 42 to 74 s each on 16 vCPUs (AMD EPYC).", "RPBE single point on a slab in our DFT code, with a search for lower electronic states, 2 runs (106 to 114 atoms): 32 to 40 s each on 16 vCPUs (AMD EPYC).", "rev-vdW-DF2 force constants of an adsorbate by finite differences in our DFT code, 2 runs (114 atoms): 442 to 451 s each on 16 vCPUs (AMD EPYC)."]}